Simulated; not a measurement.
{"formula": "Ca4LaO(BO3)3", "space_group": "Cm", "property": "point defect", "of": {"defect": "Li on Ca's site", "site": ["Ca", "4b", 0.1287, 0.3186, 0.3381]}, "method": {"name": "DD-RSH-CAM supercell at one k-point, with the atoms held where r²SCAN left them after a search in PBEsol, and corrected for its size", "program": "VASP 6.6.1, with our DFT code for the band gap and the permittivities, and pydefect 0.10.1 for the correction", "known_error": "Four deep acceptors' levels were 0.4 to 1.2 eV deeper than measured."}, "notes": ["Only the nearest neighbours are listed, so longer bonds may be left out.", "In our tests on nine oxides of Zn, Cd or main-group metals, DD-RSH-CAM's gap was always wider than the measured one, by 0.7 eV on average. So this gap may be too wide, and levels may lie nearer one edge or both than is given.", "The remaining notes are on the crystal's structure and ground state.", "The gap in r²SCAN is typically 20 to 30% too narrow, by our tests."], "caution": "Some of these results are doubtful; see the notes after them.", "values": {"host_band_gap_eV": 8.05, "stable_charges": [0, -1], "further_charges_may_be_stable": true, "transition_levels": [{"charges": "0/-1", "above_valence_band_eV": 2.19, "below_conduction_band_eV": 5.86}]}, "structure": {"cell": {"a": 8.147, "b": 16.047, "c": 3.628, "beta": 101.4}, "sites": [["Ca", "4b", 0, 0.1144, 0], ["Ca", "4b", 0.1287, 0.3186, 0.3381], ["La", "2a", 0.3532, 0, 0.6652], ["B", "2a", 0.7412, 0, 0.3764], ["B", "4b", 0.3128, 0.1958, 0.7578], ["O", "2a", 0.1734, 0, 0.0818], ["O", "2a", 0.5683, 0, 0.279], ["O", "4b", 0.1601, 0.1687, 0.5588], ["O", "4b", 0.322, 0.2707, 0.9453], ["O", "4b", 0.326, 0.4252, 0.4247], ["O", "4b", 0.4554, 0.1485, 0.7631]], "relaxed_in": "r²SCAN", "starting_structure": "a measured one from the Crystallography Open Database"}, "ground_state": {"method": "r²SCAN", "program": "our DFT code", "energy_above_hull_meV_per_atom": 1, "magnetic_order": "none"}, "notes_on_the_results": {"notes": ["Charges from +1 to −1 were calculated, in a supercell of 72 atoms whose images lie 9.8 Å apart. There, at one mean-value k-point, away from Γ, VASP relaxed ten defect structures with PBEsol, and then, with r²SCAN, the best at each charge that the defect held. A relaxation stops, often at its first step in the second functional, once it is predicted to gain under 4 meV more in the first or 8 meV in the second, and that gain is counted. One that runs out of steps may have up to 50 meV left. The size correction (after Kumagai and Oba) uses a static permittivity of 8.8 to 14.7 by axis. Of two sites it is on the one that is lowest at a charge of −1, by 0.28 eV in PBEsol. Its other charges were started only there, and on another site its levels may differ.", "VASP then ran DD-RSH-CAM on three of the defect's structures and on the perfect cell, with the atoms held. Those are the states that were stable in r²SCAN or might become so, and the hybrid hasn't tested any other charge. The valence-band top is the perfect cell's highest level, moved by r²SCAN's step from its k-point to the true top, and the gap of 8.1 eV is DD-RSH-CAM's by our DFT code. DD-RSH-CAM's share of exact exchange falls from 100% at short range to 33% at long range, which is the inverse of the crystal's electronic permittivity, and is half way between at 0.3 Å.", "As the Fermi level rises through the gap, the defect's charge goes from 0 to −1. (0/−1) lies 2.19 eV above the valence-band top and 5.86 eV below the conduction-band bottom. No positive state was found to be stable in the gap (but no starting structure put a second hole into the first one's distortion).", "Counting from the valence-band top, the study from r²SCAN's energies, in HSE06's gap of 6.1 eV, has (0/−1) at 1.38 eV. That puts (0/−1) 4.67 eV below HSE06's conduction-band bottom. That study's energy at a charge of 0 isn't plain r²SCAN's, whose self-interaction tends to spread a carrier. The trapped hole's energy is taken from its orbital, as calculated in the same structure without that carrier.", "At a charge of −1, it has 4 O at 1.99 to 2.13 Å, where Ca had 6 O at 2.33 to 2.56 Å and 1 B at 2.75 Å (of which 1 B is now 3.50 Å away and 3 O are now 3.23 to 3.41 Å away), and lies 0.8 Å off the site. At a charge of 0, with one unpaired electron and 76% of the atoms' spin on one O, it has 4 O at 1.98 to 2.11 Å, where Ca had 6 O at 2.33 to 2.56 Å and 1 B at 2.75 Å (of which 1 B is now 3.38 Å away and 3 O are now 3.07 to 3.36 Å away), and lies 0.8 Å off the site.", "At a charge of 0, DD-RSH-CAM leaves a force of 1.8 eV/Å, net of any in the perfect cell, on an atom, so that state might gain up to some tenths of an eV by relaxing. With self-interaction taken out, the study in r²SCAN traps a hole 1.38 eV from the valence-band top, at a charge of 0. Methods can differ by half an eV or more on such a carrier, even on one structure.", "Much of the conduction-band bottom lies on La, whose 4f levels r²SCAN misplaces, so the defect's levels are less sure than usual."]}, "run_times": {"this_property": ["Our DFT code, r²SCAN DFPT permittivity and Born charges with their ground state (18 atoms, 48 k-points, further k-points of its own for the field's response): 12 s on 16 vCPUs (AMD EPYC).", "Our DFT code, RPA@r²SCAN dielectric matrix at one q-point with its ground state (18 atoms, 3 k-points, 970 empty bands, 150 eV screening cutoff): 27 s on 16 vCPUs (AMD EPYC).", "Our DFT code, DD-RSH-CAM single point (18 atoms, 24 k-points): 61 s on 16 vCPUs (AMD EPYC).", "Our DFT code, r²SCAN single point (18 atoms, 48 k-points): 15 s on 4 vCPUs (AMD EPYC).", "Our DFT code, HSE06 single point (18 atoms, 24 k-points): 41 s on 16 vCPUs (AMD EPYC).", "Our DFT code, r²SCAN single point with band energies (18 atoms, 81 k-points, bands at 4 k-points): 18 s on 4 vCPUs (AMD EPYC).", "Our DFT code, r²SCAN DFPT Γ-point phonons, permittivity and Born charges with their ground state (18 atoms, 48 k-points, further k-points of its own for the field's response): 48 s on 16 vCPUs (AMD EPYC).", "pydefect, finite-size charge corrections, 21 runs: 2 to 5 s each on 4 vCPUs, summing to 56 s.", "Its runs, timed or not, include those on the perfect crystal, and the semilocal search for the defect's structures."]}}